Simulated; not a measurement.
{"formula": "Sc4Zr3O12", "space_group": "P-1", "property": "relaxed structure and formation energy", "method": {"name": "r²SCAN", "program": "dft", "known_error": "On oxides and halides in our tests, it missed measured formation enthalpies by 0.07 eV per atom and volumes by 1% on average. Its competing phases and elements may have used any of our builds. Put on one zero, their energies agreed within 0.13 meV per atom in nine of ten, but about one magnetic run in fifty ended in another state."}, "notes": ["A learned potential took the relaxation's first steps, and DFT finished it. No distortion of lower symmetry was looked for, except any that an order of spins or orbitals brings, so the crystal may be unstable against one.", "The hull is built from a list of measured and predicted phases of these elements, in the same method. Most of those were relaxed by a learned potential and then loosely by DFT, which in a few left the potential's cell as it was.", "In our tests the cohesive energies of 22 transition metals missed by 0.4 eV per atom on average, and a compound carries its elements' errors in proportion.", "A label such as Sc1 counts that element's sites, in the structure's order.", "The formation energy is relative to hcp Sc (ferromagnetic in r²SCAN, unlike the real metal; the moments lower that metal by about 40 meV per Sc atom), ω-Zr (lower in r²SCAN than its usual form) and O₂ molecules.", "The relaxed crystal is itself among the listed phases, one from the Materials Project.", "The gap in r²SCAN is typically 20 to 30% too narrow, by our tests."], "structure": {"cell": {"a": 6.165, "b": 6.194, "c": 12.251, "alpha": 99.39, "beta": 99.42, "gamma": 99.76}, "sites": [["Sc", "2i", 0.1051, 0.3227, 0.3192], ["Sc", "2i", 0.1071, 0.316, 0.821], ["Sc", "2i", 0.1778, 0.8586, 0.9456], ["Sc", "2i", 0.3626, 0.3954, 0.5938], ["Zr", "2i", 0.1855, 0.8587, 0.4435], ["Zr", "2i", 0.3605, 0.3882, 0.0946], ["Zr", "2i", 0.4937, 0.9958, 0.7513], ["O", "2i", 0.0744, 0.1766, 0.4599], ["O", "2i", 0.0807, 0.4291, 0.1596], ["O", "2i", 0.078, 0.4167, 0.659], ["O", "2i", 0.0834, 0.1807, 0.9618], ["O", "2i", 0.176, 0.8991, 0.7785], ["O", "2i", 0.1806, 0.9059, 0.2806], ["O", "2i", 0.3216, 0.5825, 0.4637], ["O", "2i", 0.3227, 0.5817, 0.9637], ["O", "2i", 0.4047, 0.0599, 0.0881], ["O", "2i", 0.4131, 0.0604, 0.5883], ["O", "2i", 0.4364, 0.326, 0.2886], ["O", "2i", 0.4405, 0.317, 0.7994]], "relaxed_in": "r²SCAN", "before_relaxation": {"source": "a calculated one from the Materials Project", "space_group": "P-1", "cell": {"a": 6.232, "b": 6.25, "c": 12.398, "alpha": 99.38, "beta": 99.43, "gamma": 99.67}, "sites": [["Sc", "2i", 0.1049, 0.3211, 0.3193], ["Sc", "2i", 0.1085, 0.3169, 0.8207], ["Sc", "2i", 0.1768, 0.8587, 0.9452], ["Sc", "2i", 0.3622, 0.3964, 0.5932], ["Zr", "2i", 0.1843, 0.8573, 0.4433], ["Zr", "2i", 0.3584, 0.3874, 0.0937], ["Zr", "2i", 0.4936, 0.9967, 0.751], ["O", "2i", 0.0741, 0.1772, 0.4597], ["O", "2i", 0.0791, 0.4267, 0.1601], ["O", "2i", 0.0797, 0.4188, 0.6591], ["O", "2i", 0.0818, 0.1812, 0.9612], ["O", "2i", 0.1758, 0.9019, 0.779], ["O", "2i", 0.18, 0.9025, 0.2804], ["O", "2i", 0.3214, 0.5812, 0.4632], ["O", "2i", 0.3222, 0.582, 0.9632], ["O", "2i", 0.4023, 0.059, 0.088], ["O", "2i", 0.4109, 0.0615, 0.5884], ["O", "2i", 0.4361, 0.3244, 0.2907], ["O", "2i", 0.4417, 0.3192, 0.8001]]}}, "values": {"formation_energy_eV_per_atom": -3.783, "energy_above_hull_meV_per_atom": 20, "cohesive_energy_eV_per_atom": 7.32, "band_gap_eV": 4.63, "gap_is_direct": false, "least_direct_gap_eV": 4.68, "density_g_per_cm3": 4.81, "volume_Å3_per_atom": 11.74, "magnetic_order": "none", "dimensions_of_bonding": 3, "is_polar": false, "nearest_neighbours_Å": {"Sc–O": 2.05, "Zr–O": 2.05}, "neighbours": {"Sc1, Sc2, Sc3 and Sc4": "7 O (6 at 2.05 to 2.28 and 1 at 2.62 to 2.68 Å)", "Zr1": "7 O (6 at 2.06 to 2.20 and 1 at 2.55 Å)", "Zr2": "7 O at 2.05 to 2.45 Å", "Zr3": "6 O at 2.05 to 2.12 Å [ZrO₆ octahedron, angles 80 to 100°]", "O1 and O8": "2 Sc at 2.09 to 2.28 Å and 2 Zr at 2.15 to 2.18 Å", "O2 and O7": "1 Zr at 2.05 to 2.06 Å and 3 Sc at 2.12 to 2.25 Å", "O3 and O4": "3 Sc at 2.05 to 2.17 Å and 1 Zr at 2.20 to 2.21 Å", "O5": "1 Zr at 2.05 Å and 3 Sc (1 at 2.07, 1 at 2.10 and 1 at 2.67 Å)", "O6, O9 and O12": "2 Zr at 2.06 to 2.12 Å and 2 Sc (1 at 2.11 to 2.12 and 1 at 2.62 to 2.68 Å)", "O10": "3 Zr (1 at 2.10, 1 at 2.13 and 1 at 2.55 Å) and 1 Sc at 2.14 Å", "O11": "2 Zr at 2.11 and 2.45 Å and 2 Sc at 2.11 and 2.13 Å"}, "shortest_distances_of_other_pairs_Å": {"Sc–Zr": 3.33, "Sc–Sc": 3.34, "Zr–Zr": 3.42}, "lowest_mixture_of_other_formulas": [{"formula": "Sc2O3", "space_group": "Ia-3", "share_of_atoms": 0.526, "formation_energy_eV_per_atom": -3.857, "structure_is_from": "the Materials Project"}, {"formula": "ZrO2", "space_group": "P2_1/c", "share_of_atoms": 0.474, "formation_energy_eV_per_atom": -3.742, "structure_is_from": "the Materials Project"}], "energy_above_that_mixture_meV_per_atom": 20}, "notes_on_the_results": {"notes": ["Through their 7 O, Sc1 to Sc3 each share edges with 5 Sc and 4 Zr, and corners with 1 Sc and 2 Zr. Through its 7 O, Sc4 shares edges with 4 Sc and 5 Zr, and corners with 1 Sc and 2 Zr. Through its 7 O, Zr1 shares edges with 6 Sc and 3 Zr, and corners with 2 Sc and 1 Zr. Through its 7 O, Zr2 shares edges with 7 Sc and 2 Zr, and corners with 2 Sc and 1 Zr. Through its 6 O, Zr3 shares edges with 4 Sc and 2 Zr, and corners with 4 Sc and 2 Zr (Zr–O–Zr 129 to 134°).", "Another structure of this formula, one from the Materials Project in space group P1, is level with the crystal, and has nearly the same volume.", "No moments survive from a start with parallel spins.", "The band gap is indirect, from Γ to the zone-boundary point k = (0.5, −0.5, 0). The least direct gap lies at the zone-boundary point k = (0.5, −0.5, 0). Here k is in the reciprocal axes of the conventional cell."]}, "run_times": {"relaxation_and_ground_state": ["The learned potential PET-MAD, first guess at the structure, which DFT may not use (38 atoms): 13 s on 4 vCPUs (Intel Xeon).", "r²SCAN single point (38 atoms, 24 k-points, spin-polarised): 31 s on 4 vCPUs (AMD EPYC 9R45).", "r²SCAN single point (38 atoms, 100 k-points): 3 s on one H100 GPU.", "r²SCAN relaxation (38 atoms, 24 k-points, 6 steps): 30 s on 16 vCPUs (Intel Xeon).", "r²SCAN single point with band energies (38 atoms, 24 k-points, bands at 108 k-points): 87 s on 4 vCPUs (Intel Xeon 6975P-C).", "r²SCAN single point with band energies (38 atoms, 24 k-points, bands at 59 k-points): 3 s on one H100 GPU.", "Together these used 17 vCPU-minutes and 6 s of an H100."]}}